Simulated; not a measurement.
{"formula": "CsH5P2O6", "space_group": "C2/c", "property": "Seebeck coefficient against doping and temperature", "of": {"carriers": "electrons"}, "method": {"name": "Boltzmann equation at a constant relaxation time, on r²SCAN's bands with spin–orbit coupling", "program": "The DFT code and BoltzTraP2 26.3.1", "known_error": "In our only tests with gaps over 1 eV in r²SCAN, on three oxides and TiCoSb, whose gaps reach 2.2 eV, it fell short of all 14 measured coefficients, typically by a third."}, "notes": ["BoltzTraP2 interpolated the bands from 130 k-points that symmetry leaves distinct, and misses further points near the edges by about 1 meV.", "Each mass is that of one parabolic band with as many electrons and the same conductivity or Seebeck coefficient.", "The values without an axis are for grains of all orientations side by side. In so low a symmetry the axes are the conductivity's principal ones, which are found anew at each doping and temperature.", "While one sign of carrier conducts, the coefficient depends on how the relaxation time changes with energy, and not on its length. The second set of values has scattering in proportion to the density of states, which in doped crystals missed measurements by more, nearly always falling short, and sometimes had the wrong sign.", "The highest power factor is sought among the dopings of 10¹⁷ to 10²¹ per cm³ that give the coefficient the carriers' own sign, and leave the Fermi level within 0.5 eV of the gap.", "Doping only moves the Fermi level in the static crystal's bands, which is crude at 10²¹ per cm³. Phonon drag and polarons are left out, and whether the crystal can be so doped or so heated isn't calculated.", "The remaining notes are on the crystal's structure and ground state.", "The gap in r²SCAN is typically 20 to 30% too narrow, by our tests."], "structure": {"cell": {"a": 10.235, "b": 12.148, "c": 6.894, "beta": 119.06}, "sites": [["Cs", "4e", 0, 0.182, 0.25], ["H", "4e", 0, 0.9011, 0.25], ["H", "8f", 0.1396, 0.3449, 0.8696], ["H", "8f", 0.1879, 0.4325, 0.404], ["P", "8f", 0.2329, 0.4049, 0.0609], ["O", "8f", 0.1129, 0.0984, 0.9245], ["O", "8f", 0.1712, 0.4742, 0.518], ["O", "8f", 0.225, 0.3587, 0.2572]], "relaxed_in": "r²SCAN", "starting_structure": "a calculated one from the Materials Cloud three-dimensional crystals database, as copied in the data set Massive Atomic Diversity"}, "values": {"net_doping_per_cm3": [1e+18, 1e+19, 1e+20, 1e+21], "seebeck_coefficient_microvolt_per_K": {"300 K": [-574, -378, -192, -69], "600 K": [-674, -476, -282, -108], "900 K": [-719, -520, -323, -133]}, "seebeck_coefficient_with_scattering_by_density_of_states_microvolt_per_K": {"300 K": [-510, -313, -130, -37], "600 K": [-608, -410, -218, -74], "900 K": [-666, -468, -273, -100]}, "seebeck_coefficient_by_axis_microvolt_per_K": {"best conducting": {"300 K": [-570, -372, -184, -84], "600 K": [-689, -491, -297, -118], "900 K": [-729, -530, -333, -136]}, "second": {"300 K": [-582, -385, -202, -48], "600 K": [-657, -459, -264, -92], "900 K": [-705, -507, -310, -125]}, "third": {"300 K": [-568, -372, -187, -69], "600 K": [-673, -475, -281, -107], "900 K": [-720, -522, -325, -138]}}, "conductivity_over_relaxation_time_1e18_per_ohm_m_s": {"300 K": [0.024, 0.24, 2.3, 17], "600 K": [0.019, 0.19, 1.9, 15], "900 K": [0.016, 0.16, 1.6, 13]}, "conductivity_over_relaxation_time_by_axis_1e18_per_ohm_m_s": {"best conducting": {"300 K": [0.031, 0.31, 3.0, 26], "600 K": [0.027, 0.27, 2.6, 24], "900 K": [0.023, 0.23, 2.3, 21]}, "second": {"300 K": [0.031, 0.3, 3.0, 17], "600 K": [0.023, 0.22, 2.2, 15], "900 K": [0.017, 0.17, 1.7, 13]}, "third": {"300 K": [0.011, 0.11, 1.1, 7.0], "600 K": [0.0088, 0.088, 0.85, 6.5], "900 K": [0.0072, 0.072, 0.7, 5.8]}}, "fermi_level_above_the_conduction_band_bottom_eV": {"300 K": [-0.11, -0.05, 0.02, 0.15], "600 K": [-0.28, -0.16, -0.04, 0.13], "900 K": [-0.48, -0.3, -0.12, 0.1]}, "conductivity_mass_in_electron_masses": {"300 K": [1.2, 1.2, 1.2, 1.7], "600 K": [1.5, 1.5, 1.5, 1.9], "900 K": [1.8, 1.8, 1.8, 2.2]}, "seebeck_mass_in_electron_masses": {"300 K": [1.9, 1.9, 1.9, 2.4], "600 K": [2.0, 2.0, 2.0, 2.0], "900 K": [1.9, 1.9, 1.9, 1.7]}, "highest_power_factor_over_relaxation_time_1e10_W_per_m_K2_s": {"300 K": 9.5, "600 K": 21, "900 K": 26}, "doping_at_that_power_factor_per_cm3": {"300 K": 3e+20, "600 K": 4e+20, "900 K": 5e+20}, "seebeck_coefficient_at_that_power_factor_microvolt_per_K": {"300 K": -128, "600 K": -166, "900 K": -183}, "gap_of_these_bands_eV": 7.14}, "ground_state": {"method": "r²SCAN", "program": "dft", "energy_above_hull_meV_per_atom": 19, "magnetic_order": "none"}, "notes_on_the_results": {"notes": ["The bands have a gap of 7.14 eV, against a gap of 7.14 eV without spin–orbit coupling.", "Within 0.3 eV of their bottom, the conduction bands have minima at a point near k = (0, 0.4, 0) (2 valleys). Here k is in the reciprocal axes of the conventional cell. Valleys with a barrier of under 15 meV between them count as one."]}, "run_times": {"this_property": ["r²SCAN+SOC single point with band energies, 2 runs (28 atoms, 36 k-points): 28 s (bands at 33 k-points) and 63 s (bands at 125 k-points) on 16 vCPUs (AMD EPYC).", "BoltzTraP2, band interpolation and Boltzmann transport (28 atoms, 20 bands, 130 irreducible k-points): 5 s on 4 vCPUs (AMD EPYC).", "BoltzTraP2, band interpolation and search for valleys (28 atoms, 20 bands, 130 irreducible k-points): 2 s on 4 vCPUs (AMD EPYC).", "Together these used 25 vCPU-minutes."]}}